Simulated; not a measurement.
{"formula": "ScPd5", "space_group": "Cmmm", "property": "optical response and colour of a metal", "method": {"name": "r²SCAN", "program": "dft", "known_error": "In our tests on 21 metals, its reflectance near 633 nm missed the measured one by 4 percentage points in the median, but by 19 to 28 in copper, TiN and AuAl₂, and in an earlier test by 38 in VN."}, "notes": ["The spectrum is that of independent particles, without local fields or spin–orbit coupling. The free electrons' damping isn't calculated, but taken as 0.1 eV. The transitions between bands are smeared by 0.1 eV, and their lifetimes, which would smooth peaks and dips, are left out.", "A reflectance is a flat surface's at normal incidence, and the colour is that of its mirror reflection in daylight. They and ε are means over polarisations. The film is free-standing and has that mean ε, and the sunlight is AM1.5G. The sphere is far smaller than the wavelength, and a value for a range is a mean over photon energy. The dip is the lowest clear local minimum from 390 to 750 nm, and its place is only rough.", "The lowest plasmon is taken as the first energy at which ε₁ rises through zero with an ε₂ under 2, or under 5 if that zero is sharp. The strongest peak of energy loss can lie far higher. Over 8 eV ε₁ often grazes zero, so the plasmon can be many eV wide, and another zero could have counted. Its energy hasn't been tested against measurement."], "values": {"unscreened_plasma_energy_of_free_electrons_eV": 4.68, "least_unscreened_plasma_energy_over_polarisations_eV": 4.32, "polarisation_of_plasmon_and_onset": "along c", "lowest_plasmon_eV": 8.74, "interband_onset_eV": null, "reflectance_percent": {"450 nm": 60, "550 nm": 53, "633 nm": 52, "650 nm": 54}, "permittivity_at_633_nm": {"ε1": 0.33, "ε2": 18}, "dip_in_reflectance": {"wavelength_nm": 600, "reflectance_percent": 50}, "interband_ε2": {"0.5 eV": 48, "0.75 eV": 48, "1 eV": 34, "1.25 eV": 32, "1.5 eV": 28, "2 eV": 18, "3 eV": 16, "5 eV": 7.0}, "colour_CIELAB": {"L*": 78, "a*": -1, "b*": -5, "C*": 5}, "sunlight_absorbed_by_an_opaque_piece_percent": 39, "daylight_through_a_10_nm_film_percent": 21, "width_of_hyperbolic_range_eV": 0.0, "absorption_of_a_small_sphere_in_water_um2_per_um3": {"400 to 700 nm": 13, "700 to 1350 nm": 4.9}, "mean_interband_ε2_from_800_to_2500_nm": 38}, "structure": {"cell": {"a": 3.932, "b": 11.884, "c": 3.962}, "sites": [["Sc", "2a", 0, 0, 0], ["Pd", "2c", 0.5, 0, 0.5], ["Pd", "4i", 0, 0.3344, 0], ["Pd", "4j", 0, 0.1673, 0.5]], "relaxed_in": "r²SCAN", "starting_structure": "a calculated one from the Open Quantum Materials Database"}, "ground_state": {"method": "r²SCAN", "program": "dft", "energy_above_hull_meV_per_atom": 0, "magnetic_order": "none"}, "notes_on_the_results": {"notes": ["The free electrons' plasma energy is 4.68 eV (4.7 along a, 4.3 along b and 5.0 along c). The plasmon is given for light polarised along c, where the crystal conducts best. That polarisation's ε₁ first rises through zero at 1.97 eV, but with an ε₂ of 17 that is too damped to count as a plasmon. The lowest zero that is sharp, or has little loss, is the plasmon at 8.74 eV.", "Up to 8 eV, the mean ε₂ of the transitions between bands has a local peak of 24 at 2.4 eV. For light polarised along c, the ε₂ of the transitions between bands is already over 1 at 0.3 eV, the lowest energy that is looked at, so no onset is given. A clear window, in which it stays under 1 just above the plasmon, is looked for only where the plasmon lies under 5 eV.", "At 633 nm, by axis, ε is −2.9 + 19i along a, 4.2 + 19i along b and −0.27 + 17i along c. Depending on the polarisation, it reflects 56% along a, 49% along b and 51% along c, a contrast of 6 points by the unrounded values.", "The absorption of a small sphere of it in water has no strong, clear peak between 0.5 and 5 eV, but rises to 75 μm² per μm³ by 5 eV. The sphere's plasmon needs ε₁ near −3.5 and a small ε₂.", "From 0.95 eV to 1.40 eV, ε₁ is negative for one polarisation and positive for another, and that is the widest of several such stretches. But to count as hyperbolic it has to be larger in size than ε₂ in both, and no such range is 0.05 eV wide. Within that stretch it comes nearest at 1.24 eV, where ε is −5.7 + 30i along a, 3.5 + 35i along b and −3.2 + 36i along c."]}, "run_times": {"this_property": ["r²SCAN single point with independent-particle optics (6 atoms, 648 k-points, 59 empty bands, k·p interpolation between the k-points): 56 min on 4 vCPUs (AMD EPYC)."]}}